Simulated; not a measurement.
{"formula": "RbK2Tl3Cl6", "space_group": "C2/m", "property": "band gap", "method": {"name": "HSE06, without phonons or spin–orbit coupling, but for the values that name the coupling", "program": "dft", "known_error": "In our tests on ten halides of Tl or Pb, HSE06 without spin–orbit coupling missed the measured gap by 0.3 eV on average, either way."}, "notes": ["The change that spin–orbit coupling makes to the gap is from HSE06 made self-consistent with it.", "In our tests on five halides of Tl or Pb, HSE06's gap with the coupling was 0.4 to 1.0 eV narrower than the measured one.", "Coordinates of k are in the reciprocal axes of the conventional cell."], "values": {"band_gap_eV": 4.6, "gap_type": "direct", "valence_top_at": "zone-boundary point k = (1, 0, −0.5)", "conduction_bottom_at": "zone-boundary point k = (1, 0, −0.5)", "least_direct_gap_eV": 4.6, "band_gap_with_spin_orbit_eV": 4.42, "least_direct_gap_with_spin_orbit_eV": 4.42}, "structure": {"cell": {"a": 19.613, "b": 4.476, "c": 9.025, "beta": 103.61}, "sites": [["Rb", "2a", 0, 0, 0], ["K", "4i", 0.3318, 0, 0.6632], ["Tl", "2c", 0, 0, 0.5], ["Tl", "4i", 0.3342, 0, 0.1681], ["Cl", "4i", 0.1692, 0, 0.58], ["Cl", "4i", 0.1704, 0, 0.0946], ["Cl", "4i", 0.4945, 0, 0.7443]], "relaxed_in": "r²SCAN+rVV10", "starting_structure": "a calculated one from the Alexandria database"}, "ground_state": {"method": "r²SCAN+rVV10", "program": "dft", "energy_above_hull_meV_per_atom": 23, "band_gap_eV": 3.98, "band_gap_with_spin_orbit_eV": 3.79, "magnetic_order": "none"}, "run_times": {"this_property": ["HSE06 single point with band energies (12 atoms, 15 k-points, bands at 8 k-points): 33 s on 16 vCPUs (Intel Xeon).", "HSE06 single point (12 atoms, 10 k-points): 6 s on 16 vCPUs (AMD EPYC).", "HSE06+SOC single point (12 atoms, 10 k-points): 21 s on 16 vCPUs (AMD EPYC).", "Together these used 16 vCPU-minutes."]}}